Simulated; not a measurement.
{"formula": "LaY3Sc4O12", "space_group": "Pm", "property": "infrared spectrum", "method": {"name": "r²SCAN, from the harmonic vibrations at Γ and the Born charges", "program": "dft", "known_error": "In our tests of r²SCAN on 200 measured infrared and Raman lines of 41 crystals, half of the frequencies were within 1.6% and nine in ten within 7%, soft ones worst, but no intensity was compared with a measurement."}, "notes": ["By symmetry, the optical modes are 32A′ + 25A″, seen in both Raman and infrared spectra.", "Only a few kinds of bond are examined in naming a mode's motion, so it may also stretch others.", "The lines are at their harmonic, transverse frequencies. Stability away from Γ wasn't calculated. Intensities are areas, averaged over directions and for a mole of the formula as it's written. A relative one has the largest as 100. Brackets give the direction of the field that is absorbed. Only the main shares of the kinetic energy are given.", "The remaining notes are on the crystal's structure and ground state.", "The gap in r²SCAN is typically 20 to 30% too narrow, by our tests."], "structure": {"cell": {"a": 5.485, "b": 7.959, "c": 5.741, "beta": 90.03}, "sites": [["La", "1a", -0.0026, 0, -0.0031], ["Y", "1a", 0.4645, 0, 0.5071], ["Y", "1b", 0.5029, 0.5, 0.3874], ["Y", "1b", 0.9655, 0.5, 0.8802], ["Sc", "2c", 0.4833, 0.255, 0.9462], ["Sc", "2c", 0.9872, 0.2538, 0.4437], ["O", "1a", 0.5825, 0, 0.8931], ["O", "1a", 0.8588, 0, 0.4116], ["O", "1b", 0.115, 0.5, 0.5], ["O", "1b", 0.3539, 0.5, 0.0059], ["O", "2c", 0.1847, 0.1944, 0.7431], ["O", "2c", 0.3008, 0.1888, 0.2579], ["O", "2c", 0.6844, 0.3206, 0.645], ["O", "2c", 0.7941, 0.3178, 0.139]], "relaxed_in": "r²SCAN", "starting_structure": "a calculated one from the Materials Project"}, "values": {"infrared_active_lines": 57, "strongest_line_cm-1": 379, "its_intensity_km_per_mol": 2525, "total_intensity_km_per_mol": 21473, "highest_polar_longitudinal_frequency_cm-1": 695, "lines": [{"frequency_cm-1": 97, "symmetry": "A″ (∥ b)", "relative_intensity": 0, "raman_active": true, "kinetic_energy": "Y 47%, O 33%"}, {"frequency_cm-1": 112, "symmetry": "A′ (⊥ b)", "relative_intensity": 3, "raman_active": true, "kinetic_energy": "La 46%, Y 32%"}, {"frequency_cm-1": 114, "symmetry": "A″ (∥ b)", "relative_intensity": 39, "raman_active": true, "kinetic_energy": "O 57%, Y 34%"}, {"frequency_cm-1": 120, "symmetry": "A′ (⊥ b)", "relative_intensity": 3, "raman_active": true, "kinetic_energy": "La 45%, Y 39%"}, {"frequency_cm-1": 128, "symmetry": "A″ (∥ b)", "relative_intensity": 8, "raman_active": true, "kinetic_energy": "Y 58%, O 26%"}, {"frequency_cm-1": 139, "symmetry": "A′ (⊥ b)", "relative_intensity": 8, "raman_active": true, "kinetic_energy": "Y 59%, O 36%"}, {"frequency_cm-1": 143, "symmetry": "A′ (⊥ b)", "relative_intensity": 1, "raman_active": true, "kinetic_energy": "Y 74%, La 17%"}, {"frequency_cm-1": 146, "symmetry": "A″ (∥ b)", "relative_intensity": 4, "raman_active": true, "kinetic_energy": "O 41%, La 31%, Y 26%"}, {"frequency_cm-1": 148, "symmetry": "A′ (⊥ b)", "relative_intensity": 0, "raman_active": true, "kinetic_energy": "Y 72%, O 16%"}, {"frequency_cm-1": 166, "symmetry": "A″ (∥ b)", "relative_intensity": 2, "raman_active": true, "kinetic_energy": "O 46%, Sc 23%, Y 22%"}, {"frequency_cm-1": 171, "symmetry": "A′ (⊥ b)", "relative_intensity": 56, "raman_active": true, "kinetic_energy": "O 51%, Y 24%, La 15%"}, {"frequency_cm-1": 191, "symmetry": "A′ (⊥ b)", "relative_intensity": 10, "raman_active": true, "kinetic_energy": "Y 68%, La 17%"}, {"frequency_cm-1": 194, "symmetry": "A″ (∥ b)", "relative_intensity": 2, "raman_active": true, "kinetic_energy": "Sc 72%"}, {"frequency_cm-1": 215, "symmetry": "A′ (⊥ b)", "relative_intensity": 46, "raman_active": true, "kinetic_energy": "Y 46%, O 39%"}, {"frequency_cm-1": 221, "symmetry": "A″ (∥ b)", "relative_intensity": 0, "raman_active": true, "kinetic_energy": "O 59%, Sc 19%, Y 19%"}, {"frequency_cm-1": 227, "symmetry": "A″ (∥ b)", "relative_intensity": 0, "raman_active": true, "kinetic_energy": "Sc 68%, O 24%"}, {"frequency_cm-1": 242, "symmetry": "A′ (⊥ b)", "relative_intensity": 2, "raman_active": true, "kinetic_energy": "Sc 47%, O 30%, Y 22%"}, {"frequency_cm-1": 248, "symmetry": "A″ (∥ b)", "relative_intensity": 0, "raman_active": true, "kinetic_energy": "Sc 60%, O 38%"}, {"frequency_cm-1": 255, "symmetry": "A′ (⊥ b)", "relative_intensity": 4, "raman_active": true, "kinetic_energy": "O 62%, Y 25%"}, {"frequency_cm-1": 277, "symmetry": "A′ (⊥ b)", "relative_intensity": 32, "raman_active": true, "kinetic_energy": "O 61%, Sc 35%"}, {"frequency_cm-1": 287, "symmetry": "A″ (∥ b)", "relative_intensity": 76, "raman_active": true, "kinetic_energy": "Sc 76%, O 22%"}, {"frequency_cm-1": 288, "symmetry": "A′ (⊥ b)", "relative_intensity": 29, "raman_active": true, "kinetic_energy": "O 66%, Sc 26%"}, {"frequency_cm-1": 298, "symmetry": "A″ (∥ b)", "relative_intensity": 2, "raman_active": true, "kinetic_energy": "O 80%"}, {"frequency_cm-1": 300, "symmetry": "A′ (⊥ b)", "relative_intensity": 16, "raman_active": true, "kinetic_energy": "O 59%, Sc 34%"}, {"frequency_cm-1": 303, "symmetry": "A′ (⊥ b)", "relative_intensity": 25, "raman_active": true, "kinetic_energy": "O 62%, Sc 30%"}, {"frequency_cm-1": 318, "symmetry": "A′ (⊥ b)", "relative_intensity": 10, "raman_active": true, "kinetic_energy": "O 85%"}, {"frequency_cm-1": 330, "symmetry": "A″ (∥ b)", "relative_intensity": 5, "raman_active": true, "kinetic_energy": "O 66%, Sc 33%"}, {"frequency_cm-1": 336, "symmetry": "A′ (⊥ b)", "relative_intensity": 36, "raman_active": true, "kinetic_energy": "O 66%, Sc 32%"}, {"frequency_cm-1": 338, "symmetry": "A′ (⊥ b)", "relative_intensity": 60, "raman_active": true, "kinetic_energy": "O 50%, Sc 49%"}, {"frequency_cm-1": 342, "symmetry": "A″ (∥ b)", "relative_intensity": 39, "raman_active": true, "kinetic_energy": "O 63%, Sc 26%"}, {"frequency_cm-1": 345, "symmetry": "A′ (⊥ b)", "relative_intensity": 5, "raman_active": true, "kinetic_energy": "O 92%"}, {"frequency_cm-1": 364, "symmetry": "A″ (∥ b)", "relative_intensity": 5, "raman_active": true, "kinetic_energy": "O 54%, Sc 41%", "motion": "stretches Sc–O"}, {"frequency_cm-1": 365, "symmetry": "A′ (⊥ b)", "relative_intensity": 36, "raman_active": true, "kinetic_energy": "O 55%, Sc 30%"}, {"frequency_cm-1": 373, "symmetry": "A″ (∥ b)", "relative_intensity": 32, "raman_active": true, "kinetic_energy": "O 62%, Sc 34%", "motion": "stretches Sc–O"}, {"frequency_cm-1": 379, "symmetry": "A″ (∥ b)", "relative_intensity": 17, "raman_active": true, "kinetic_energy": "Sc 79%, O 19%", "motion": "stretches Sc–O"}, {"frequency_cm-1": 379, "symmetry": "A′ (⊥ b)", "relative_intensity": 100, "raman_active": true, "kinetic_energy": "O 55%, Sc 38%", "motion": "stretches Sc–O"}, {"frequency_cm-1": 413, "symmetry": "A′ (⊥ b)", "relative_intensity": 2, "raman_active": true, "kinetic_energy": "O 88%"}, {"frequency_cm-1": 425, "symmetry": "A′ (⊥ b)", "relative_intensity": 19, "raman_active": true, "kinetic_energy": "O 49%, Sc 46%", "motion": "stretches Sc–O"}, {"frequency_cm-1": 426, "symmetry": "A″ (∥ b)", "relative_intensity": 0, "raman_active": true, "kinetic_energy": "O 93%", "motion": "stretches Sc–O"}, {"frequency_cm-1": 431, "symmetry": "A′ (⊥ b)", "relative_intensity": 30, "raman_active": true, "kinetic_energy": "O 55%, Sc 39%", "motion": "stretches Sc–O"}, {"frequency_cm-1": 438, "symmetry": "A″ (∥ b)", "relative_intensity": 0, "raman_active": true, "kinetic_energy": "O 99%"}, {"frequency_cm-1": 446, "symmetry": "A′ (⊥ b)", "relative_intensity": 5, "raman_active": true, "kinetic_energy": "O 94%"}, {"frequency_cm-1": 453, "symmetry": "A′ (⊥ b)", "relative_intensity": 1, "raman_active": true, "kinetic_energy": "O 99%"}, {"frequency_cm-1": 460, "symmetry": "A″ (∥ b)", "relative_intensity": 0, "raman_active": true, "kinetic_energy": "O 96%", "motion": "stretches Sc–O"}, {"frequency_cm-1": 468, "symmetry": "A″ (∥ b)", "relative_intensity": 0, "raman_active": true, "kinetic_energy": "O 98%", "motion": "stretches Sc–O"}, {"frequency_cm-1": 471, "symmetry": "A″ (∥ b)", "relative_intensity": 22, "raman_active": true, "kinetic_energy": "O 96%", "motion": "stretches Sc–O"}, {"frequency_cm-1": 482, "symmetry": "A′ (⊥ b)", "relative_intensity": 3, "raman_active": true, "kinetic_energy": "O 97%", "motion": "stretches Sc–O"}, {"frequency_cm-1": 485, "symmetry": "A″ (∥ b)", "relative_intensity": 0, "raman_active": true, "kinetic_energy": "O 99%", "motion": "stretches Sc–O"}, {"frequency_cm-1": 489, "symmetry": "A′ (⊥ b)", "relative_intensity": 17, "raman_active": true, "kinetic_energy": "O 94%", "motion": "stretches Sc–O"}, {"frequency_cm-1": 499, "symmetry": "A″ (∥ b)", "relative_intensity": 0, "raman_active": true, "kinetic_energy": "O 95%", "motion": "stretches Sc–O"}, {"frequency_cm-1": 503, "symmetry": "A′ (⊥ b)", "relative_intensity": 6, "raman_active": true, "kinetic_energy": "O 98%", "motion": "stretches Sc–O"}, {"frequency_cm-1": 529, "symmetry": "A′ (⊥ b)", "relative_intensity": 0, "raman_active": true, "kinetic_energy": "O 99%"}, {"frequency_cm-1": 531, "symmetry": "A′ (⊥ b)", "relative_intensity": 22, "raman_active": true, "kinetic_energy": "O 93%", "motion": "stretches Sc–O"}, {"frequency_cm-1": 554, "symmetry": "A′ (⊥ b)", "relative_intensity": 5, "raman_active": true, "kinetic_energy": "O 70%, Sc 29%"}, {"frequency_cm-1": 612, "symmetry": "A″ (∥ b)", "relative_intensity": 0, "raman_active": true, "kinetic_energy": "O 95%", "motion": "stretches Sc–O"}, {"frequency_cm-1": 659, "symmetry": "A′ (⊥ b)", "relative_intensity": 0, "raman_active": true, "kinetic_energy": "O 100%", "motion": "stretches Sc–O"}, {"frequency_cm-1": 666, "symmetry": "A″ (∥ b)", "relative_intensity": 0, "raman_active": true, "kinetic_energy": "O 100%", "motion": "stretches Sc–O"}]}, "ground_state": {"method": "r²SCAN", "program": "dft", "energy_above_hull_meV_per_atom": 20, "magnetic_order": "none"}, "notes_on_the_results": {"notes": ["The Born charges, as means over directions and each element's atoms, are 4.11 for La, 3.80 for Y, 3.98 for Sc and −2.62 for O. A line's dipole needn't follow from the mean Born charges, since their principal values run from −3.34 to −1.92 for O."]}, "run_times": {"this_property": ["r²SCAN DFPT Γ-point phonons, permittivity and Born charges with their ground state (20 atoms, 36 k-points, further k-points of its own for the field's response): 3.3 min on 4 vCPUs (Intel Xeon 6975P-C)."]}}